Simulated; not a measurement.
{"film": "amorphous InGaZnO₄ of low density (5.53 g/cm³)", "defect": "an oxygen vacancy", "series": "Oxygen vacancies in amorphous InGaZnO₄ of low density (5.53 g/cm³), from site to site", "method": "Plane-wave PAW DFT in our DFT code, at the one k-point (¼, ¼, ¼) and at the film's own fixed lattice. r²SCAN found the structures, with the middle of a smooth cutoff at 330 eV in the searches and then at 540 eV. HSE06, DD-PBE0 and HISS are single points at those structures, at 510 eV. DD-PBE0 has 1/ε∞ = 0.292 of exact exchange, by the film's calculated ε∞, and HISS is a double range-separated hybrid. An even number of electrons was relaxed without spin, and then tested for a lower magnetic state in r²SCAN, but in the hybrids only at saddles with a narrow gap. \"HSE06, relaxed\" is no single point, but has each structure converged again in HSE06. At each charge DFT relaxed starting structures about the site, and for a full shell that stayed there a learned potential proposed more. The lowest form at the site was taken, which needn't be the lowest in the cell. Where hops were searched, it then settled, step by step, into any lower minimum that it reaches with its electrons kept, either over less than 0.2 eV or, if that minimum is no hop away, by a way no higher than its lowest hop. Values are for the settled form unless they say otherwise. A vacancy lies at that O site of the perfect film which is left over when all O are matched to those by the least movement, so it can move while trapped electrons stay on some of the same metals. An ionised one often settles at another site, and its main level then includes that move. Annealing, which wasn't done, would let an ionised one find lower sites and the glass close up further about it, and so raise its levels. A formation energy has the Fermi level at the conduction edge, counts O from ½O₂ and H from ½H₂ at rest, and has Kumagai and Oba's correction for a charge's images. A level (q/q′) is the Fermi level at which those charges tie. Levels are counted from the same method's conduction edge in the perfect cell, with its atoms at rest, so a negative one is in the gap and a positive one in the band. That edge is at Γ, from a 2×2×2 mesh. Electrons that spread over more than a quarter of the atoms are the band's, and give no value. Atoms' shares and charges, lengths and harmonic wavenumbers are r²SCAN's. A free energy adds the ideal gas and three modes for each atom that comes or goes, and no other change in the film's vibrations or edges. To see whether the glass itself had relaxed, each full shell's form was undone, with any missing O put back in the best of up to 25 holes. A form one hop away wasn't, and may include such a gain. It's the end of one of the lowest few hops, and others may end lower. In, Ga and Zn count as bonded to O within 2.65, 2.35 and 2.5 Å, and to H within 2.45, 2.2 and 2.25. A bond to O is broken or made if it passes that by 0.15 Å on both sides. Coordinates are in Å from the O, the vacant site, the H or the middle of two H.", "film's_making": "The film is modelled by 8 cubic, periodic and stoichiometric cells of 168 atoms, with no surface and no hydrogen of their own. A learned potential cooled each from a melt, at 10 K/ps from 1,900 to 700 K, in a swollen box that it then released, which left it less dense, with wider voids. r²SCAN relaxed the cells to zero pressure, though a cube keeps a shear stress of about 1 GPa, and aged them: it put a vacancy (neutral, and +2) or a proton at each O, or a hydride beside each metal atom, relaxed, undid that and relaxed again, and kept any form that was over 0.04 eV lower with no O–O or metal–metal bond. A wider search can still find lower ones. A sputtered or ALD film isn't made so, and its structure may differ.", "known_errors": "At 34 sites r²SCAN's search was repeated with twice the effort and another seed. Of their 60 forms, 49 kept their energy within 0.05 eV. Seven came out lower, by up to 0.4 eV (about 30% of r²SCAN's gap), and four higher, by up to 0.75. Forms in five compositions were relaxed again in cells eight times as large, in r²SCAN at the lower cutoff and with no new search. Some bare vacancies then gave their electrons to the band, and fell by 0.4 to 1.5 eV (30% of r²SCAN's gap or more), so the small cell can hold forms that a film wouldn't. They were all three neutral ones whose filled level lay within 0.3 eV of the conduction edge, three of 13 from there to 0.7, and seven of nine at +1 within 0.6, but none of 13 deeper forms. With electrons kept at the defect, 39 levels moved by 0.05 eV (root mean square; 4% of that gap), and 81 formation energies by 0.06, but 20 others, in which more than five atoms move over 0.5 Å, by 0.18 (15%). At the same structures, 16 r²SCAN levels differed in VASP by 0.04 eV, and 40 formation energies by 0.07 (root mean squares; 3 and 5% of the gap). From each method's conduction edge, 29 levels lay on average 0.57 eV higher in r²SCAN than in the RPA with G₀W₀'s edge, and 0.40 higher in HSE06 (19 and 14% of G₀W₀'s gap). DD-PBE0's and HISS's differed from the RPA's by 2 and 5% of it (root mean squares), though their gaps are 17% wider. Where the ionised vacancy barely stays at its site, how far it settles depends on the search. ", "lab_check": "We found no measured thermodynamic level or formation energy of this defect in an amorphous film, so those and their trends with composition are unchecked. In crystalline ZnO, each method makes the vacancy deep, with no stable +1 charge, as is observed. Its filled level's depth there was 32% (1.0 eV) less than its absorption peak's energy in HSE06, which misses our bar of 0.8 eV, and 9 to 11% less in DD-PBE0 and HISS. With no bar set, 53 neutral vacancies' filled levels in amorphous InGaZnO₄ were compared with the mean optical depths of states in two sorts of transistor, which were put down to vacancies only by comparison with DFT. On average HSE06's were 17 and 31% too shallow, DD-PBE0's 36 and 13% too deep, and HISS's within 15%. HSE06's gap of amorphous InGaZnO₄ is 21% under measured ones, and DD-PBE0's and HISS's are 8 to 9% over.", "cell": {"atoms": "In24 Ga24 Zn24 O96", "side_Å": 13.19, "film's_density_g/cm³": 5.53}, "site": "cell 8, site 142 (Ga2Zn2), an O that was chosen at random, apart from its cell's others", "that_O_in_the_perfect_film": {"its_metals_(and_how_many_O_each_has)": "Ga at 1.88 Å (5 O), Zn at 1.97 Å (4 O), Zn at 1.99 Å (4 O), Ga at 2.26 Å (5 O)", "Bader_charge_e": -1.29, "electron's_potential_energy_over_the_mean_at_O_eV": 0.16, "atoms_within_3.5_Å_xyz": "O 0.00 0.00 0.00; Ga -0.94 0.64 1.50; Zn 0.64 -1.86 0.11; Zn 1.74 0.64 -0.70; Ga -1.88 -0.73 -1.00; O -2.43 -0.34 0.80; O -0.78 -2.20 -1.23; O -1.85 0.87 -1.91; O -1.28 2.42 0.67; O 0.05 -0.60 2.76; O 2.74 -0.45 0.68; Ga -1.19 2.43 -1.21; O 2.23 -0.12 -2.41; O 2.62 2.20 -0.03"}, "cell's_gap_eV": {"r²SCAN": 1.25, "HSE06": 2.37, "DD-PBE0": 3.49, "HISS": 3.29, "HSE06, relaxed": 2.42}, "calculated_static_permittivity_in_the_correction": 11.0, "charges": [{"charge": "+2", "starting_structures": "25, of which 2 went to another place or bonding", "film's_change": {"furthest_move": "O by 0.49 Å"}, "atoms_within_3.5_Å_xyz": "Zn 0.83 -1.97 0.07; Ga -1.22 0.72 1.79; O -1.46 0.66 -1.81; Ga -2.06 -0.85 -0.98; Zn 2.14 0.63 -0.98; O 2.29 -0.64 0.58; O -0.75 -2.14 -1.03; O -2.40 -0.37 0.83; O -1.24 2.24 0.71; O -0.05 -0.50 2.70; Ga -1.15 2.37 -1.18; O 2.55 2.12 0.02; O 2.24 -0.28 -2.55", "formation_energy_eV": {"r²SCAN": 3.99, "HSE06": 4.25, "DD-PBE0": 5.24, "HISS": 5.27, "HSE06, relaxed": 4.3}, "of_which_the_images'_correction_in_r²SCAN_eV": 0.54, "a_lower_form_one_hop_away": {"hop": "the vacancy moves", "barrier_in_r²SCAN_eV": 0.7, "formation_energy_eV": {"r²SCAN": 3.11, "HSE06": 3.32, "DD-PBE0": 4.24, "HISS": 4.11}}}, {"charge": "+1", "starting_structures": "7, of which 6 gave electrons to the conduction band", "trapped_electrons": {"in_a_bond_whose_level_is_mixed_with_r²SCAN's_highest_valence_state,_or_lies_under_it": "Ga with 3 O (and gains 0.45 e), Zn with 2 O (and gains 0.35 e)", "closest_of_those_metals": "Ga–Zn at 2.56 Å, against 3.27 in the perfect film"}, "film's_change": {"furthest_move": "Zn by 1.98 Å", "move_over_0.5_Å": "3 Zn and 3 O", "bonds_broken": "1 Ga–O and 4 Zn–O", "bonds_made": "3 Zn–O"}, "trapped_electrons'_Kohn–Sham_level_eV": {"HSE06": -2.64, "DD-PBE0": -3.7, "HISS": -3.42, "HSE06, relaxed": -2.49}, "formation_energy_eV": {"r²SCAN": 5.16, "HSE06": 5.32, "DD-PBE0": 5.87, "HISS": 6.01, "HSE06, relaxed": 5.33}, "of_which_the_images'_correction_in_r²SCAN_eV": 0.16}, {"charge": "0", "starting_structures": "39, of which 4 gave electrons to the conduction band", "trapped_electrons": {"of_the_highest_filled_level": "Ga with 3 O has 16% (and gains 0.76 e), Zn with 3 O has 9% (and gains 0.24 e), Zn with 3 O has 8% (and gains 0.26 e)", "closest_of_those_metals": "Zn–Zn at 2.60 Å, against 2.85 in the perfect film"}, "film's_change": {"furthest_move": "Ga by 0.67 Å", "move_over_0.5_Å": "1 Ga and 1 O", "bonds_broken": "1 Ga–O"}, "atoms_within_3.5_Å_xyz": "Ga -0.58 0.32 1.03; Zn 1.65 0.51 -0.57; Zn 0.63 -1.81 0.02; O -2.32 -0.52 0.64; O -1.22 2.14 0.66; Ga -2.10 -0.90 -1.18; O -1.68 0.72 -1.93; O -0.78 -2.17 -1.32; O -0.09 -0.47 2.75; Ga -1.18 2.35 -1.21; O 2.76 -0.47 0.76; O 2.20 -0.13 -2.33; O 2.53 2.11 0.00", "trapped_electrons'_Kohn–Sham_level_eV": {"r²SCAN": -1.1, "HSE06": -1.84, "DD-PBE0": -2.84, "HISS": -2.44, "HSE06, relaxed": -1.84}, "formation_energy_eV": {"r²SCAN": 3.97, "HSE06": 3.78, "DD-PBE0": 3.87, "HISS": 4.17, "HSE06, relaxed": 3.77}}], "level_(+2/0)_from_the_conduction_edge_eV": {"r²SCAN": -0.01, "HSE06": -0.24, "DD-PBE0": -0.69, "HISS": -0.55, "HSE06, relaxed": -0.26}, "that_level_with_the_lower_forms_one_hop_away_eV": {"r²SCAN": 0.43, "HSE06": 0.23, "DD-PBE0": -0.19, "HISS": 0.03}, "stable_charge_at_the_conduction_edge,_before_any_hop": {"r²SCAN": "0", "HSE06": "0", "DD-PBE0": "0", "HISS": "0", "HSE06, relaxed": "0"}, "those_methods_agree_on_it": true, "levels_with_every_charge_at_the_chosen_site_eV": {"(+2/+1)": {"r²SCAN": 1.17, "HSE06": 1.07, "DD-PBE0": 0.62, "HISS": 0.74, "HSE06, relaxed": 1.03}, "(+1/0)": {"r²SCAN": -1.19, "HSE06": -1.54, "DD-PBE0": -2.0, "HISS": -1.84, "HSE06, relaxed": -1.56}}, "correlation_energy_U_there,_the_second_electron's_level_less_the_first's_eV": {"r²SCAN": -2.36, "HSE06": -2.61, "DD-PBE0": -2.62, "HISS": -2.58, "HSE06, relaxed": -2.59}, "notes": ["In r²SCAN, HSE06 and HISS, the other charge is the stable one after that hop."], "note_on_the_runs": "A run of rough relaxations has up to four, with the time of all and the steps of the longest.", "run_times": ["rough r²SCAN relaxations of a search, in our DFT code, 23 runs (167 to 168 atoms): 42 to 407 s each on 8 vCPUs (AMD EPYC).", "relaxations with a learned potential, and not DFT, 2 runs (167 atoms): 3 to 6 s each on one shared H100.", "r²SCAN relaxation and single point, in our DFT code, 4 runs (167 to 168 atoms): 183 to 1,257 s each on 8 vCPUs (AMD EPYC, Intel Xeon).", "single points in HSE06, DD-PBE0, HISS, with the search for lower states, in our DFT code, 3 runs (167 to 168 atoms): 39 to 68 s each on one H200.", "HSE06 relaxation and single point, in our DFT code, 3 runs (167 to 168 atoms): 21 to 33 s each on one H200.", "rough r²SCAN relaxations of a search, in our DFT code, 4 runs (167 atoms): 290 to 453 s each on 4 vCPUs (AMD EPYC).", "single points in HSE06, DD-PBE0, HISS, with the search for lower states, in our DFT code (167 atoms): 189 s on one H100.", "HSE06 relaxation and single point, in our DFT code (167 atoms): 65 s on one H100.", "the molecule O₂ in each method, in our DFT code (2 atoms): 229 s on 8 vCPUs (AMD EPYC).", "r²SCAN force constants by finite differences, in our DFT code (168 atoms): 222 s on 8 vCPUs (AMD EPYC).", "single points in r²SCAN, HSE06, DD-PBE0, HISS, with the search for lower states, in our DFT code (168 atoms): 132 s on one H200.", "single points in HSE06, with the search for lower states, in our DFT code (168 atoms): 52 s on one H200."]}